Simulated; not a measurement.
{"material": "amorphous SiO₂/largely crystalline HfO₂ with an oxide layer of 75% Li and 25% Th", "family": "dipole layers between amorphous silica and largely crystalline hafnia", "design": {"dopant": "Th", "codopant": "Li", "share": 75}, "added_cations_1e14_per_cm2": {"Li": 5.44, "Th": 1.81}, "method": "Learned potentials made this structure. NEP89 quenched the two films, and PET-MAD relaxed them, and then, with every mass set to 25 u, melted the middle of the stack at 5000 K, held it at 3200 K for 4.5 ps, cooled it to 1400 K in 9 ps and then to 100 K, and relaxed it. r²SCAN at 500 eV (PAW, Γ point, dipole correction) then relaxed it for up to 12 steps, towards 0.12 eV/Å. Atoms tagged 0 stayed where the potentials put them, and those tagged 2 moved as one body. The undoped stacks' and crystalline oxides' values were calculated beforehand in the DFT code, with the same PAW files. A threshold shift is the vacuum step of a blank, which is the same stack with a layer of HfO₂, less this stack's.", "check_against_measurements": "This method missed its check: for six elements, differences between mean shifts were 0.32 V off, where 0.25 was allowed and predicting no change gives 0.44. That supports a large change's direction, and not its size. The other quantities are unchecked. No measured shift was compared for Li. No measured shift was compared for Th.", "limits": "There is no silicon channel, gate metal or fixed charge, and the layer was put at the interface by hand. The potentials have no explicit long-range electrostatics. PET-MAD's energies favour large dipoles more than r²SCAN's do, so it probably exaggerates differences between layers. The slab's free faces can set its gap. The melt's height is fixed by an assumed volume for each oxide, which the added thickness mostly repeats.", "note": "This is one small glass. Its step scatters from glass to glass by 0.6 to 1.2 V, depending on the layer, so only the mean of many is a prediction. A state's shares are as the DFT code divides it among the atoms, and another division would give other shares.", "zero_of_the_shifts": "The blank only adds HfO₂ to HfO₂, which should shift nothing, yet its vacuum step lies 0.26 ± 0.05 V from that of the stack with no layer, for an unknown cause. So the zero of these shifts is unsure by about that much, and those from the blank were mostly more negative than the measured ones.", "threshold_shift_of_all_cells_V": {"mean": -0.895, "standard_error": 0.072, "cells": 128, "mean_from_the_stack_with_no_layer": -0.631}, "r2SCAN": {"vacuum_step_hafnia_less_silica_eV": -0.281, "slab_gap_eV": 4.3, "highest_filled_state_shares": {"O": 0.95, "Si": 0.0, "Hf": 0.05, "Th": 0.0, "Li": 0.0}, "lowest_empty_state_shares": {"O": 0.54, "Si": 0.1, "Hf": 0.04, "Th": 0.21, "Li": 0.11}, "threshold_shift_V": -1.312, "largest_force_left_eV_per_angstrom": 0.091, "dopants": {"Li": {"effective_coordination_number": 2.84, "oxygen_bond_angstrom": 1.929, "share_of_its_oxygens_on_Si": 0.41, "share_of_its_oxygens_on_Hf": 0.59}, "Th": {"effective_coordination_number": 5.02, "oxygen_bond_angstrom": 2.297, "share_of_its_oxygens_on_Si": 0.36, "share_of_its_oxygens_on_Hf": 0.64}}, "Si_O_Si_bridges": 45, "oxygens_on_one_Si": 6, "O_O_bonds": 0}, "structure_from_the_learned_potentials": {"cell_angstrom": [10.5, 10.5, 28.0], "elements": "O O O Si O O Si O O Si Si Si O O Si Si O Si O Si O Si Si Si O O Si O Si O O O Si Si O O Si O O Si O O Si O O O O O O O O O O Si O Si Si O O Si O O O O O O O O Si O O O O O O O Hf Hf Hf Hf Hf Hf O Hf O Hf O O O O Hf O Hf O O O Hf O O Hf O O O O O O Hf Hf O O O O Hf Hf O O O O O O O O O O Hf O O O O O Hf Hf Hf Hf O Hf O Hf O O O O O Hf O Th Li O Li Li O O O Th Li O Li Li O", "tags": "100100001000001110111101111100100010100001000010111100110001100001110101211222212111111212221122221122111111212121212111212221212211222212121221111111111111111", "positions_angstrom": [[1.55, 2.877, 14.074], [1.394, 6.51, 7.49], [8.62, 4.161, 5.233], [0.729, 6.307, 11.026], [8.257, 10.079, 8.773], [5.277, 7.773, 5.705], [3.845, 8.242, 6.273], [9.301, 0.424, 6.671], [4.879, 8.284, 10.296], [4.896, 7.31, 8.983], [1.675, 0.043, 8.858], [8.517, 4.153, 8.361], [9.757, 8.275, 7.404], [2.667, 0.768, 7.822], [8.506, 10.046, 10.424], [7.076, 2.288, 11.086], [5.784, 2.218, 12.05], [6.628, 7.547, 6.559], [4.443, 5.833, 9.518], [0.73, 0.698, 11.391], [4.101, 2.004, 10.01], [7.681, 7.748, 12.427], [4.367, 3.67, 6.276], [4.607, 7.98, 11.887], [10.031, 10.154, 10.95], [10.193, 5.049, 11.398], [8.561, 4.924, 11.251], [1.089, 6.981, 12.421], [2.022, 5.938, 6.108], [6.277, 7.185, 8.126], [7.956, 8.672, 11.101], [3.202, 4.806, 6.141], [3.911, 0.792, 6.811], [8.727, 9.536, 7.322], [6.531, 2.677, 9.588], [3.847, 7.892, 7.877], [2.182, 1.393, 13.762], [3.892, 2.138, 5.853], [4.679, 3.568, 7.865], [0.535, 7.675, 8.211], [0.061, 2.708, 6.402], [8.039, 3.456, 11.705], [7.195, 4.681, 5.903], [7.486, 8.92, 6.491], [1.434, 8.998, 8.455], [0.747, 5.16, 5.391], [1.194, 0.305, 12.944], [3.81, 9.864, 6.03], [0.173, 7.125, 9.73], [7.74, 0.836, 11.031], [6.044, 7.887, 12.668], [2.006, 5.382, 10.48], [7.202, 4.192, 7.441], [10.064, 4.243, 6.052], [7.887, 6.158, 12.01], [3.607, 5.401, 10.841], [5.148, 2.332, 8.794], [7.341, 6.294, 5.842], [0.371, 0.977, 8.657], [4.246, 2.417, 11.586], [1.982, 0.105, 10.443], [2.702, 7.331, 5.518], [9.688, 4.899, 7.504], [8.979, 2.593, 8.478], [5.714, 4.137, 5.425], [3.95, 6.484, 11.973], [3.896, 4.005, 11.565], [8.267, 5.01, 9.674], [9.943, 1.676, 7.526], [4.7, 4.362, 17.172], [5.21, 1.019, 7.807], [3.736, 8.827, 12.912], [9.935, 0.919, 22.767], [2.913, 7.145, 18.924], [3.69, 9.094, 16.752], [1.186, 3.312, 20.751], [2.938, 4.729, 21.232], [1.186, 2.067, 22.339], [8.191, 7.311, 22.342], [9.969, 5.745, 17.358], [6.438, 4.73, 21.232], [8.171, 3.096, 18.655], [6.534, 1.924, 18.767], [8.214, 8.254, 18.629], [2.874, 4.448, 19.079], [2.826, 0.49, 17.112], [4.682, 6.888, 17.164], [8.197, 8.561, 20.76], [9.924, 5.38, 15.231], [1.187, 5.84, 20.952], [9.938, 9.976, 21.245], [1.189, 8.561, 20.759], [1.214, 3.086, 18.576], [9.945, 7.188, 18.904], [9.942, 8.608, 22.722], [2.937, 8.61, 22.715], [8.187, 2.064, 22.337], [2.935, 3.362, 22.707], [6.229, 9.56, 15.744], [6.455, 5.733, 17.333], [9.936, 3.36, 22.712], [4.686, 0.591, 20.948], [9.976, 9.72, 19.172], [1.038, 1.682, 17.042], [6.459, 7.208, 18.785], [2.914, 6.207, 15.24], [4.546, 8.36, 18.612], [2.972, 5.698, 17.426], [4.689, 5.844, 20.944], [8.426, 9.652, 17.149], [6.435, 3.361, 22.703], [1.308, 4.421, 16.952], [2.935, 9.978, 21.241], [6.612, 0.412, 17.242], [2.942, 6.167, 22.76], [8.307, 1.679, 16.87], [8.189, 0.588, 20.953], [8.165, 4.386, 17.084], [2.704, 0.643, 15.077], [2.927, 1.951, 18.673], [2.937, 0.921, 22.763], [6.355, 6.298, 15.348], [1.185, 0.589, 20.954], [4.684, 3.317, 20.749], [6.436, 9.978, 21.24], [8.306, 6.932, 17.006], [6.439, 6.167, 22.76], [6.325, 9.726, 18.883], [8.193, 3.312, 20.751], [8.19, 5.84, 20.948], [9.97, 0.5, 17.586], [4.732, 2.94, 18.587], [4.685, 2.067, 22.333], [4.69, 7.314, 22.338], [9.938, 6.166, 22.764], [9.938, 4.727, 21.237], [9.906, 1.958, 18.967], [1.189, 7.312, 22.343], [6.488, 4.446, 19.096], [6.44, 8.609, 22.712], [2.934, 9.74, 19.08], [4.688, 8.566, 20.756], [6.434, 0.921, 22.761], [1.182, 8.325, 18.687], [3.354, 1.656, 12.645], [1.313, 5.051, 14.305], [8.26, 6.44, 14.914], [8.367, 8.032, 13.816], [1.863, 8.862, 12.579], [8.027, 8.856, 15.448], [1.177, 6.956, 17.085], [9.993, 4.486, 19.002], [0.472, 2.222, 11.269], [4.915, 7.933, 15.034], [1.848, 8.367, 15.996], [4.771, 1.292, 17.101], [8.633, 3.232, 15.745], [0.894, 3.67, 10.484], [1.036, 9.649, 17.11]]}, "structure_after_r2SCAN": {"cell_angstrom": [10.5, 10.5, 28.0], "elements": "O O O Si O O Si O O Si Si Si O O Si Si O Si O Si O Si Si Si O O Si O Si O O O Si Si O O Si O O Si O O Si O O O O O O O O O O Si O Si Si O O Si O O O O O O O O Si O O O O O O O Hf Hf Hf Hf Hf Hf O Hf O Hf O O O O Hf O Hf O O O Hf O O Hf O O O O O O Hf Hf O O O O Hf Hf O O O O O O O O O O Hf O O O O O Hf Hf Hf Hf O Hf O Hf O O O O O Hf O Th Li O Li Li O O O Th Li O Li Li O", "tags": "100100001000001110111101111100100010100001000010111100110001100001110101211222212111111212221122221122111111212121212111212221212211222212121221111111111111111", "positions_angstrom": [[1.436, 3.154, 13.823], [1.394, 6.51, 7.49], [8.62, 4.161, 5.233], [0.675, 6.396, 11.042], [8.257, 10.079, 8.773], [5.277, 7.773, 5.705], [3.845, 8.242, 6.273], [9.301, 0.424, 6.671], [4.87, 8.353, 10.222], [4.896, 7.31, 8.983], [1.675, 0.043, 8.858], [8.517, 4.153, 8.361], [9.757, 8.275, 7.404], [2.667, 0.768, 7.822], [8.467, 10.054, 10.408], [7.062, 2.303, 11.094], [5.758, 2.231, 12.049], [6.628, 7.547, 6.559], [4.401, 5.861, 9.521], [0.615, 0.774, 11.311], [4.088, 2.036, 9.993], [7.601, 7.821, 12.355], [4.367, 3.67, 6.276], [4.561, 8.101, 11.801], [9.987, 10.137, 10.933], [10.131, 5.161, 11.477], [8.504, 4.978, 11.262], [1.029, 7.183, 12.365], [2.022, 5.938, 6.108], [6.277, 7.185, 8.126], [7.894, 8.657, 10.984], [3.202, 4.806, 6.141], [3.911, 0.792, 6.811], [8.727, 9.536, 7.322], [6.53, 2.677, 9.586], [3.847, 7.892, 7.877], [2.032, 1.648, 13.633], [3.892, 2.138, 5.853], [4.679, 3.568, 7.865], [0.535, 7.675, 8.211], [0.061, 2.708, 6.402], [7.993, 3.502, 11.71], [7.195, 4.681, 5.903], [7.486, 8.92, 6.491], [1.434, 8.998, 8.455], [0.747, 5.16, 5.391], [1.049, 0.506, 12.886], [3.81, 9.864, 6.03], [0.132, 7.124, 9.701], [7.715, 0.844, 11.044], [5.979, 8.041, 12.593], [1.964, 5.436, 10.57], [7.202, 4.192, 7.441], [10.064, 4.243, 6.052], [7.763, 6.205, 11.982], [3.58, 5.476, 10.865], [5.148, 2.332, 8.794], [7.341, 6.294, 5.842], [0.371, 0.977, 8.657], [4.237, 2.484, 11.555], [1.921, 0.129, 10.454], [2.702, 7.331, 5.518], [9.688, 4.899, 7.504], [8.979, 2.593, 8.478], [5.714, 4.137, 5.425], [3.912, 6.605, 11.946], [3.958, 4.084, 11.527], [8.278, 5.022, 9.671], [9.943, 1.676, 7.526], [4.501, 4.766, 16.96], [5.21, 1.019, 7.807], [3.651, 9.024, 12.712], [9.738, 1.353, 22.532], [2.697, 7.581, 18.706], [3.547, 9.494, 16.588], [0.989, 3.746, 20.517], [2.741, 5.163, 20.998], [0.989, 2.5, 22.104], [7.994, 7.745, 22.108], [9.754, 6.162, 17.154], [6.241, 5.164, 20.997], [7.984, 3.489, 18.429], [6.363, 2.317, 18.537], [8.023, 8.688, 18.399], [2.662, 4.878, 18.861], [2.662, 0.888, 16.986], [4.51, 7.283, 17.014], [8.0, 8.994, 20.525], [9.677, 5.592, 15.056], [0.99, 6.274, 20.717], [9.742, 10.409, 21.01], [0.992, 8.995, 20.524], [1.04, 3.497, 18.362], [9.746, 7.603, 18.69], [9.745, 9.041, 22.487], [2.74, 9.043, 22.48], [7.99, 2.498, 22.102], [2.738, 3.796, 22.473], [6.064, 9.957, 15.5], [6.26, 6.128, 17.15], [9.739, 3.794, 22.478], [4.489, 1.025, 20.714], [9.777, 10.146, 18.933], [0.889, 2.09, 16.845], [6.298, 7.617, 18.591], [2.789, 6.611, 15.084], [4.373, 8.776, 18.417], [2.804, 6.129, 17.237], [4.492, 6.278, 20.709], [8.245, 10.075, 16.911], [6.238, 3.794, 22.468], [1.178, 4.806, 16.691], [2.738, 10.411, 21.007], [6.436, 0.826, 16.975], [2.745, 6.6, 22.526], [8.132, 2.114, 16.624], [7.992, 1.021, 20.718], [7.95, 4.81, 16.898], [2.544, 0.937, 14.956], [2.754, 2.377, 18.498], [2.74, 1.355, 22.529], [6.156, 6.668, 15.177], [0.988, 1.023, 20.72], [4.487, 3.751, 20.514], [6.24, 10.412, 21.006], [8.126, 7.358, 16.777], [6.242, 6.601, 22.525], [6.132, 10.14, 18.626], [7.996, 3.746, 20.516], [7.993, 6.274, 20.714], [9.788, 0.922, 17.345], [4.567, 3.345, 18.369], [4.488, 2.501, 22.098], [4.493, 7.747, 22.104], [9.741, 6.599, 22.53], [9.742, 5.161, 21.002], [9.721, 2.372, 18.735], [0.992, 7.746, 22.109], [6.274, 4.837, 18.876], [6.243, 9.043, 22.478], [2.735, 10.174, 18.86], [4.491, 9.0, 20.522], [6.238, 1.354, 22.527], [0.971, 8.73, 18.457], [3.249, 1.769, 12.543], [1.169, 5.338, 14.299], [8.06, 6.708, 14.817], [8.334, 8.207, 13.686], [1.79, 9.05, 12.396], [7.846, 9.182, 15.24], [0.959, 7.348, 16.836], [9.824, 4.901, 18.762], [0.27, 2.264, 11.077], [4.699, 8.308, 14.897], [1.609, 8.8, 15.746], [4.586, 1.716, 16.887], [8.498, 3.747, 15.496], [0.902, 3.785, 10.697], [0.847, 10.05, 16.89]]}, "run_times": ["melt and quench of 2 cells with the learned potential PET-MAD, 64 runs (159 atoms): 2,558 to 6,768 s each on 4 vCPUs (AMD EPYC, Intel Xeon).", "r²SCAN relaxation, 128 runs (159 atoms): 116 to 1,027 s each on 16 vCPUs (AMD EPYC, Intel Xeon).", "HSE06 single point, 4 runs (159 atoms): 545 to 753 s each on 16 vCPUs (Intel Xeon)."]}